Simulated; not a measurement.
{"reaction": "[Ru(H₂O)₆]²⁺ + C₂H₄NO₂⁻ ⇌ [Ru(C₂H₄NO₂)(H₂O)₄]⁺ + 2 H₂O", "what": "Binding of C₂H₄NO₂⁻, to give Ru(II) with 1 × glycinate, at a net charge of +1", "ligand": {"name": "glycinate", "as_a_neutral_molecule": "C₂H₅NO₂", "SMILES_without_its_movable_protons,_and_with_its_donors_numbered": "[NH2:1]CC([O-:2])=[O:3]"}, "about": "An equilibrium in water at 25 °C and infinite dilution, of the sort that decides what wet etches, cleans and polishes dissolve and keep in solution. A complex here has one central atom, and is given in its lowest form found, with whatever number of bound waters that has. Ions and ligands are crossed to fill series, so many of these species would really precipitate, polymerise or react further, or form too slowly to be seen, and none of that is considered.", "series": ["Binding of C₂H₄NO₂⁻, to give M(II) with 1 × glycinate, at a net charge of +1", "Binding of L, with a charge of −1, to give Ru(II) with 1 × L, at a net charge of +1", "Binding of C₂H₄NO₂⁻, to give Ru(II) with n × glycinate, at a net charge of +2 − n"], "method": {"solvent": "There are two models of the water, both inside a continuum. The fuller one gives each solute 12 explicit outer waters, beyond any that are bound to its centre. The other has no outer waters. The continuum has no hydrogen bonds, and hydrates small or highly charged ions too weakly, so without outer waters a reaction that neutralises charge is often too favourable by many powers of ten.", "structures": "The learned potential OrbMol-v2, with a cheap continuum and corrections from DFT, searched the number of bound waters, the donors, the protons' places, the shape and the conformation. The lowest forms were then relaxed in B3LYP-D4 by PySCF, in C-PCM water with SMD's radii, with def2-SVP on H to F, def2-TZVP on heavier atoms (less the main groups' f functions), and diffuse functions on N, chalcogens and halogens. They were ranked by their free energy in ωB97M-V, the main method, less 8 kJ/mol for each bound water, which is our estimate of its gain from outer waters. The lowest was given outer waters, as were any close second and any likely form with one or two more bound waters, which may last only among outer ones. The lowest of those was then taken, by that method and the potential's vibrations, or by DFT's own where those were in doubt. It's used in every method. The model with no outer waters uses the form from which that cluster was begun, which needn't be its own lowest. Except under its clusters, a species is described below as it is with no outer waters.", "outer_waters": "The learned potential searched about 250 arrangements of the outer waters on that form, and B3LYP-D4 relaxed the whole of the likeliest cluster in which the solute keeps its protons and ligands. Its vibrations are from one-sided differences of DFT's forces, less the potential's estimate of their anharmonic error. A solute X has the chemical potential of X(H₂O)₁₂, less that of (H₂O)₁₂ at a twelfth of the liquid's concentration. One minimum so stands for the liquid's many arrangements. Bound waters may come off as it relaxes, which leaves more than 12 outer ones, and those further ones are subtracted at water's own chemical potential. The solute's conformation isn't searched again among the waters, so it may keep an inner hydrogen bond that they would really open. A free ligand, or an ion with only water's ligands, usually has the mean of two or three independent searches. Any CCSD(T) value with outer waters is ωB97M-V's, plus what CCSD(T) changes in the reaction without them, in which each proton is for this counted as H₃O⁺ less H₂O. There is none if a species has another form among the waters.", "free_energies": "All methods share the terms for nuclear motion: a rigid rotor with B3LYP-D4's unscaled harmonic vibrations, from differences of its forces, with Grimme's free-rotor entropy for modes under about 100 cm⁻¹. Small imaginary wavenumbers, which waters' nearly free turns often give, count as real. The terms include the spin's multiplicity and the symmetry number, which for a complex and its clusters is that of its donors on the nearest ideal polyhedron, halved if it's chiral and its ligand isn't. A linear complex has the whole molecule's, if that is larger. Other forms, conformers and orbital degeneracy aren't counted. Solutes are at 1 mol/L, and water is the pure liquid.", "energies": "Final energies are single points by PySCF, in the def2-TZVPD basis with density fitting, in SMD's continuum of water at 25 °C, with SMD18's radii for Br and I and at least 2 Å for each metal. Elements past Kr have def2's scalar-relativistic core potentials, and there is no other relativity, no spin–orbit coupling and no counterpoise correction. The second continuum is C-PCM, with 1.2 times the van der Waals radii (1.32 Å for H, and at least 2.4 Å for metals) and no surface tensions. The values in a vacuum are on the same structures. There most ions with two or more negative charges don't bind their last electrons, which only the basis holds in. CCSD(T) is a composite estimate of its basis limit in a vacuum, with ωB97M-V's solvation energy added: Hartree–Fock in quadruple zeta, MP2's correlation extrapolated from triple and quadruple zeta (both by PySCF), and Psi4's DLPNO-CCSD(T) less its local MP2 in triple zeta, with its normal cut-offs, but for a tight one on pairs and looser ones on triples. The bases are jun-cc-pV(n+d)Z for H, B to F and Al to Cl, cc-pwCVnZ for the d block, and aug-cc-pwCVnZ less its highest diffuse shell for the heavier p block, with core potentials from Cu on. The d block's outer cores and the heavier p block's d shells are correlated, and other cores are frozen. On 14 small reactions of ours, the local approximation was 0.014 eV (0.6% of their mean size) from canonical CCSD(T) on average, and at most 0.04 eV (3%), and bound every complex a little too weakly. ", "water": "With outer waters, a water molecule's chemical potential is the step from (H₂O)₁₂ to (H₂O)₁₃, by the means of about 16 searches of each. Without them, it's that of one molecule in the continuum, at 55.34 mol/L.", "properties": "Charges, spins and Wiberg's bond orders are of ωB97M-V's orbitals in SMD, in intrinsic atomic orbitals that are built on the free atoms' Hartree–Fock orbitals. The frontier levels are that calculation's too, where the lowest empty one is often a diffuse state, and the dipole is about the centre of mass.", "tests": "Of 464 species that were searched again with twice the starts, 13 came out over 14 kJ/mol lower with outer waters, which is 2.5 powers of ten in a constant, and 13 as much higher. The largest fall was 25 kJ/mol. Of 925 searches of outer waters on ions that had several, 1 ended over 25 kJ/mol above their middle one, or the lower of two. Such a stray is left out, but wouldn't be noticed in a complex with a ligand, which nearly always has only one. In 189 reactions with no outer waters, ωB97M-V/def2-QZVPPD was 2.9 kJ/mol from the main method on average (4.2% of their free energies' mean size). In 189 reactions with no outer waters, ωB97M-V by Psi4 was 0.9 kJ/mol from the main method on average (1.3% of their free energies' mean size).", "runs": "The runs below include those on rival forms, whose warnings needn't apply to the forms that are used."}, "doubts": ["Some of these results are doubtful; see the notes after them."], "results": [{"model": "with 12 outer waters", "equation": "[Ru(H₂O)₆]²⁺ + C₂H₄NO₂⁻ ⇌ [Ru(C₂H₄NO₂)(H₂O)₄]⁺ + 2 H₂O", "known_error": "Against 553 binding constants that were measured, or follow from measured constants, ωB97M-V's values with 12 outer waters were 2.5 powers of ten off on average (50% of their mean size), with a mean error of +1.8. The other methods' average misses were: PBE0-D3(BJ) 3.3, r²SCAN-D4 2.9, CCSD(T) 2.5 (on 131). Between like-charged cases that differ only in the ion or the ligand, the 2741 changes were off by 67% of their measured mean size, and 92% of the 1754 of a power of ten or more had the right sign. Within one oxidation state, the 2708 changes were off by 67% of their measured mean size, and 92% of the 1736 of a power of ten or more had the right sign. The check of ωB97M-V, whose marks were 2 powers of ten, 50% and 85%, was missed. For the 172 with a ligand that we class, like this one, as binding by two donors, the mean error was +2.3, with a standard deviation of 1.8. For the 137 with this case's charges, the mean error was +1.3, with a standard deviation of 2.0. For the 20 with this ligand, the mean error was +0.5, with a standard deviation of 1.9. Too few have this ion to give an error for those.", "scatter": "Independent searches of one solute's outer waters scatter by about 6 kJ/mol, which here is a standard deviation of about 1.3 in the value.", "log₁₀ K of binding": {"ωB97M-V": 11.2, "PBE0-D3(BJ)": 12.3, "r²SCAN-D4": 11.9, "CCSD(T)": 13.2}, "agreement": "The 4 methods agree in sign, and span 2.0, or 18% of ωB97M-V's value. They share the structures and the model of the water, whose errors aren't in that spread."}, {"model": "with no outer waters", "equation": "[Ru(H₂O)₆]²⁺ + C₂H₄NO₂⁻ ⇌ [Ru(C₂H₄NO₂)(H₂O)₄]⁺ + 2 H₂O", "known_error": "Against 553 binding constants that were measured, or follow from measured constants, ωB97M-V's values with no outer waters were 9.3 powers of ten off on average (185% of their mean size), with a mean error of +9.3. The other methods' average misses were: PBE0-D3(BJ) 10.0, r²SCAN-D4 10.1, LC-ωPBE-D3(BJ) 10.4, CCSD(T) 9.1 (on 188). Between like-charged cases that differ only in the ion or the ligand, the 2741 changes were off by 121% of their measured mean size, and 93% of the 1754 of a power of ten or more had the right sign. Within one oxidation state, the 2708 changes were off by 120% of their measured mean size, and 93% of the 1736 of a power of ten or more had the right sign. The check of ωB97M-V, whose marks were 2 powers of ten, 50% and 85%, was missed. For the 172 with a ligand that we class, like this one, as binding by two donors, the mean error was +9.8, with a standard deviation of 4.6. For the 137 with this case's charges, the mean error was +7.7, with a standard deviation of 4.2. For the 20 with this ligand, the mean error was +7.0, with a standard deviation of 3.0. Too few have this ion to give an error for those.", "log₁₀ K of binding": {"ωB97M-V": 18.6, "PBE0-D3(BJ)": 20.6, "r²SCAN-D4": 20.7, "LC-ωPBE-D3(BJ)": 20.3, "CCSD(T)": 20.7}, "agreement": "The 5 methods agree in sign, and span 2.1, or 11% of ωB97M-V's value. They share the structures and the model of the water, whose errors aren't in that spread.", "in_another_continuum": {"ωB97M-V in C-PCM": 22.7}}], "free_energy's_parts_kJ_per_mol": {"ωB97M-V energy in a vacuum": -840.2, "ωB97M-V SMD solvation": 744.0, "B3LYP-D4 nuclear motion, with spin and symmetry": -10.2, "total with no outer waters": -106.4, "ωB97M-V change to the model with outer waters": 42.6, "total with 12 outer waters": -63.7}, "species": [{"species": "[Ru(H₂O)₆]²⁺", "spin": "singlet", "spins_tried": ["singlet"], "coordination_number": 6, "shape": "octahedral", "bonds_to_the_centre": [{"donor": "H₂O", "B3LYP-D4_lengths_Å": [2.135, 2.136, 2.136, 2.136, 2.136, 2.136], "ωB97M-V_bond_orders": [0.29, 0.29, 0.29, 0.29, 0.29, 0.29]}], "ωB97M-V_charges_e": {"Ru": 0.95, "H₂O, on average": 0.18}, "most_positive_proton": {"on": "O", "ωB97M-V_charge_e": 0.436, "B3LYP-D4_bond_length_Å": 0.972}, "ωB97M-V_levels_eV": {"highest filled": -8.436, "lowest empty": 0.302}, "ωB97M-V_dipole_D": 0.05, "ωB97M-V_SMD_solvation_energy_kJ_per_mol": -910.0, "CCSD_T1_diagnostic": 0.0131, "B3LYP-D4_zero_point_energy_kJ_per_mol": 397.6, "B3LYP-D4_symmetric_stretch_of_the_bonds_to_the_centre_cm⁻¹": 395, "symmetry_number": 24, "searched": {"relaxations by the learned potential": 264, "constitutions ranked by DFT": 4, "forms that DFT began to relax": 5}, "its_clusters_with_outer_waters": [{"hydrogen_bonds_given_to_the_outer_waters": 12, "hydrogen_bonds_taken_from_them": 4, "ωB97M-V_charge_on_them_e": 0.64, "B3LYP-D4_bonds_to_the_centre_Å": {"H₂O": [2.15, 2.151, 2.154, 2.156, 2.156, 2.159]}, "ωB97M-V_chemical_potential_less_that_with_no_outer_waters_kJ_per_mol": -32.8}, {"hydrogen_bonds_given_to_the_outer_waters": 12, "hydrogen_bonds_taken_from_them": 5, "ωB97M-V_charge_on_them_e": 0.59, "B3LYP-D4_bonds_to_the_centre_Å": {"H₂O": [2.145, 2.152, 2.152, 2.159, 2.161, 2.165]}, "ωB97M-V_chemical_potential_less_that_with_no_outer_waters_kJ_per_mol": -34.3}, {"hydrogen_bonds_given_to_the_outer_waters": 12, "hydrogen_bonds_taken_from_them": 5, "ωB97M-V_charge_on_them_e": 0.61, "B3LYP-D4_bonds_to_the_centre_Å": {"H₂O": [2.147, 2.152, 2.154, 2.155, 2.155, 2.16]}, "ωB97M-V_chemical_potential_less_that_with_no_outer_waters_kJ_per_mol": -34.3}]}, {"species": "C₂H₄NO₂⁻", "spin": "singlet", "most_positive_proton": {"on": "N", "ωB97M-V_charge_e": 0.298, "B3LYP-D4_bond_length_Å": 1.021}, "ωB97M-V_most_negative_donor's_charge_e": -0.8, "ωB97M-V_levels_eV": {"highest filled": -9.152, "lowest empty": 1.204}, "ωB97M-V_dipole_D": 8.14, "ωB97M-V_SMD_solvation_energy_kJ_per_mol": -314.9, "CCSD_T1_diagnostic": 0.0159, "B3LYP-D4_zero_point_energy_kJ_per_mol": 174.2, "symmetry_number": 1, "searched": {"relaxations by the learned potential": 132, "constitutions ranked by DFT": 1, "forms that DFT began to relax": 1}, "its_clusters_with_outer_waters": [{"hydrogen_bonds_given_to_the_outer_waters": 0, "hydrogen_bonds_taken_from_them": 6, "ωB97M-V_charge_on_them_e": -0.44, "ωB97M-V_chemical_potential_less_that_with_no_outer_waters_kJ_per_mol": -21.5}, {"hydrogen_bonds_given_to_the_outer_waters": 0, "hydrogen_bonds_taken_from_them": 6, "ωB97M-V_charge_on_them_e": -0.46, "ωB97M-V_chemical_potential_less_that_with_no_outer_waters_kJ_per_mol": -17.7}, {"hydrogen_bonds_given_to_the_outer_waters": 0, "hydrogen_bonds_taken_from_them": 5, "ωB97M-V_charge_on_them_e": -0.42, "ωB97M-V_chemical_potential_less_that_with_no_outer_waters_kJ_per_mol": -10.9}]}, {"species": "[Ru(C₂H₄NO₂)(H₂O)₄]⁺", "spin": "singlet", "spins_tried": ["singlet"], "coordination_number": 6, "shape": "octahedral", "opposite_each_other": ["H₂O and H₂O", "H₂O and amine N of C₂H₄NO₂", "H₂O and carboxyl O of C₂H₄NO₂"], "bonds_to_the_centre": [{"donor": "carboxyl O of C₂H₄NO₂", "B3LYP-D4_lengths_Å": [2.077], "ωB97M-V_bond_orders": [0.37]}, {"donor": "amine N of C₂H₄NO₂", "B3LYP-D4_lengths_Å": [2.088], "ωB97M-V_bond_orders": [0.44]}, {"donor": "H₂O", "B3LYP-D4_lengths_Å": [2.144, 2.148, 2.175, 2.192], "ωB97M-V_bond_orders": [0.28, 0.28, 0.25, 0.23]}], "ωB97M-V_charges_e": {"Ru": 0.86, "C₂H₄NO₂": -0.49, "H₂O, on average": 0.16}, "most_positive_proton": {"on": "O", "ωB97M-V_charge_e": 0.434, "B3LYP-D4_bond_length_Å": 0.971}, "ωB97M-V_levels_eV": {"highest filled": -7.854, "lowest empty": 0.475}, "ωB97M-V_dipole_D": 19.16, "ωB97M-V_SMD_solvation_energy_kJ_per_mol": -419.3, "CCSD_T1_diagnostic": 0.016, "B3LYP-D4_zero_point_energy_kJ_per_mol": 451.0, "symmetry_number": 1, "searched": {"relaxations by the learned potential": 528, "constitutions ranked by DFT": 47, "forms that DFT began to relax": 8}, "other_forms": [{"form": "[Ru(C₂H₄NO₂)(H₂O)₅]⁺", "spin": "singlet", "shape": "octahedral", "donors": {"amine N of C₂H₄NO₂": 1, "H₂O": 5}, "free_energy_above_it_with_no_outer_waters_kJ_per_mol": {"ωB97M-V": 35.7, "PBE0-D3(BJ)": 36.9, "r²SCAN-D4": 36.1, "LC-ωPBE-D3(BJ)": 39.8}}], "B3LYP-D4_harmonic_wavenumbers_cm⁻¹": "86i 69i 59 93 96 116 121 124 141 158 164 174 177 213 291 340 362 366 373 382 475 501 521 539 544 549 590 633 669 674 690 702 756 917 950 1051 1133 1168 1314 1351 1397 1429 1589 1592 1594 1595 1602 1622 3074 3133 3459 3520 3726 3733 3739 3743 3799 3803 3810 3814", "B3LYP-D4_atoms_Å": "Ru 0.000 0.000 0.000; N 1.036 0.349 1.779; C 2.469 0.571 1.466; C 2.667 1.098 0.046; O 1.693 0.920 -0.775; O 3.746 1.631 -0.267; H 0.656 1.182 2.238; H 0.954 -0.403 2.467; H 2.995 -0.395 1.519; H 2.946 1.251 2.186; O -0.955 -0.324 -1.947; O -0.896 1.936 0.215; O -1.731 -0.977 0.885; O 0.938 -1.924 -0.184; H -1.737 2.035 -0.261; H -1.926 -0.286 -1.924; H -2.410 -1.235 0.239; H 0.814 -2.320 -1.063; H -2.201 -0.431 1.536; H -0.325 2.642 -0.133; H 0.588 -2.582 0.439; H -0.695 0.325 -2.621", "its_clusters_with_outer_waters": [{"hydrogen_bonds_given_to_the_outer_waters": 9, "hydrogen_bonds_taken_from_them": 5, "ωB97M-V_charge_on_them_e": 0.31, "B3LYP-D4_bonds_to_the_centre_Å": {"carboxyl O of C₂H₄NO₂": [2.07], "amine N of C₂H₄NO₂": [2.103], "H₂O": [2.144, 2.168, 2.183, 2.209]}, "ωB97M-V_chemical_potential_less_that_with_no_outer_waters_kJ_per_mol": -25.9}], "the_first_cluster's_B3LYP-D4_atoms_Å": "Ru 0.000 0.000 0.000; N 1.292 -0.010 1.659; C 2.677 -0.260 1.185; C 2.868 0.136 -0.274; O 1.802 0.394 -0.939; O 4.007 0.155 -0.781; H 1.253 0.884 2.156; H 1.048 -0.716 2.356; H 2.886 -1.338 1.248; H 3.425 0.257 1.804; O -1.140 0.111 -1.889; O -0.476 2.099 0.255; O -1.896 -0.459 0.979; O 0.459 -2.088 -0.165; H -1.428 2.195 0.037; H -1.293 -0.785 -2.298; H -2.561 0.175 0.634; H 0.876 -2.304 -1.044; H -1.829 -0.286 1.960; H -0.001 2.702 -0.384; H -0.381 -2.599 -0.151; H -0.565 0.596 -2.526; O 0.772 3.644 -1.543; H 0.210 4.368 -1.858; H 0.814 2.998 -2.289; O 3.441 -0.999 -3.363; H 3.670 -0.487 -2.558; H 3.161 -0.339 -4.031; O -0.212 2.441 2.992; H -0.328 2.475 2.016; H -0.599 3.273 3.345; O -3.361 -2.655 -4.829; H -3.508 -3.577 -5.092; H -4.243 -2.327 -4.591; O 1.373 -2.677 -2.611; H 2.028 -2.017 -2.945; H 0.503 -2.467 -3.004; O -1.467 -2.360 -2.844; H -2.174 -2.490 -3.520; H -1.806 -2.744 -2.009; O -3.065 1.512 -0.570; H -2.587 1.048 -1.296; H -3.885 1.863 -0.946; O 0.876 1.473 -3.187; H 1.354 1.297 -4.026; H 1.418 1.041 -2.482; O -1.293 4.751 4.104; H -2.204 4.926 3.821; H -0.807 5.557 3.867; O -1.496 0.121 3.541; H -2.289 0.285 4.073; H -1.061 1.009 3.429; O 2.468 0.779 -5.364; H 2.086 0.320 -6.129; H 3.071 1.439 -5.741; O -2.155 -2.944 -0.168; H -2.533 -3.653 0.373; H -2.267 -2.110 0.346"}], "notes_on_the_results": {"doubts": ["[Ru(H₂O)₆]²⁺: In a cluster with outer waters: It has an imaginary wavenumber of 140i cm⁻¹, which was counted as real, so it may not be a minimum."]}, "run_times": ["a search by a learned potential (OrbMol-v2, with a cheap continuum), with single points by B3LYP-D4 in C-PCM water in PySCF, 4 runs (3 to 25 atoms): 18 to 417 s each on 8 vCPUs (AMD EPYC).", "relaxation of the likeliest forms by B3LYP-D4 in C-PCM water, in PySCF, 3 runs (19 to 25 atoms): 231 to 938 s each on 8 vCPUs (AMD EPYC).", "a search by a learned potential (OrbMol-v2, with a cheap continuum), with single points and forces by B3LYP-D4 in C-PCM water in PySCF, 3 runs (19 to 25 atoms): 185 to 598 s each on 8 vCPUs (AMD EPYC).", "relaxation of the likeliest forms by B3LYP-D4 in C-PCM water, in PySCF, 2 runs (3 to 9 atoms): 17 to 30 s each on 4 vCPUs (AMD EPYC).", "vibrations by B3LYP-D4 in C-PCM water, in PySCF, 2 runs (3 to 9 atoms): 5 to 64 s each on 4 vCPUs (AMD EPYC, Intel Xeon).", "def2-TZVPD single points in PySCF, in four functionals in SMD water, and in ωB97M-V also in C-PCM and a vacuum, 9 runs (3 to 25 atoms): 11 to 914 s each on 4 vCPUs (AMD EPYC, Intel Xeon).", "vibrations by B3LYP-D4 in C-PCM water, in PySCF, 3 runs (19 to 25 atoms): 309 to 772 s each on 16 vCPUs (AMD EPYC, Intel Xeon).", "a search of outer waters by a learned potential (OrbMol-v2, with a cheap continuum), 7 runs (45 to 58 atoms): 724 to 1,328 s each on 32 vCPUs (AMD EPYC, Intel Xeon).", "relaxation with outer waters by B3LYP-D4 in C-PCM water, in PySCF, 7 runs (45 to 58 atoms): 525 to 1,236 s each on 16 vCPUs (AMD EPYC).", "vibrations with outer waters by B3LYP-D4 in C-PCM water, in PySCF, 12 runs (45 to 58 atoms): 1,414 to 2,811 s each on 32 vCPUs (AMD EPYC, Intel Xeon).", "def2-TZVPD single points in PySCF, in three functionals in SMD water, 6 runs (45 to 55 atoms): 602 to 1,195 s each on 16 vCPUs (AMD EPYC, Intel Xeon).", "def2-TZVPD single points in PySCF, in three functionals in SMD water (58 atoms): 826 s on 32 vCPUs (AMD EPYC)."]}